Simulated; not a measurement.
{"fragment": "CH3CHOH", "formula": "C2H5O", "covered_by": "F*, 12 in the cell, or 10.7 a nm²", "face": "Mo(110)", "about": "Part of a network of reactions for the thermal atomic layer deposition of Mo on itself. The slab was cut from the crystal at rev-vdW-DF2's lattice (a = 3.149 Å), and is 6.7 Å thick, with its lowest 50% of atoms held. In rev-vdW-DF2's tests of this slab with Cl, CO and an adatom, a finer k-mesh than the energies' moved an energy of adsorption by up to 0.03 eV (1.5%), a wider cell (where the site was the same) by 0.02 eV (0.8%), and more held layers by 0.02 eV (0.9%), where the percentages are of those energies' mean size. ", "method": "Plane-wave PAW DFT in our DFT code. rev-vdW-DF2 made the structures and vibrations, from starts that learned potentials proposed, and r²SCAN+rVV10, optB88-vdW and RPBE are single points on those structures. optB88-vdW is close kin to rev-vdW-DF2, so their agreement shows little. RPBE has no dispersion, so it binds large fragments too weakly, to the slab and to each other. A star marks what is adsorbed. Energies are electronic, with no zero-point energy unless they say so. PET-MAD ran with D3 dispersion. The slab is Mo64, with its lowest 32 atoms held, in a cell of 1.12 nm² by 25 Å, with a dipole correction. Its k-mesh is 2×2 shifted for structures and 3×3 for energies, which are extrapolated from a Gaussian smearing of 0.2 eV. Each energy had a search for lower electronic states. rev-vdW-DF2's also tested for a magnet, and the other methods have spin only where it found one. In a bond or a structure the slab's atoms are marked (s) and the layer's (l), and z is from the slab's highest atom under the layer alone. Atoms count as bonded within 1.22 times the sum of their covalent radii plus 0.1 Å, and hollows of different stacking aren't told apart. Wavenumbers are with the slab held still, so by the reduced mass the stretch of a bond to one of its atoms is too low, by up to about half where that atom is much the lighter. The layer is held still too, so the stretch of a heavy atom's bond to one of its light atoms can be several times too low. The layer's copies are spectators, and whatever the equation names is added to them. Every structure has that same count, which stay whole on the slab but are arranged anew, and its energy is taken against the layer alone, as its own search arranged it, which needn't be the lowest way. What is added can squeeze the spectators into the rest of a small cell, which can cost more than on a wide face at this coverage. Only a metal atom that is added, bare or in a complex, may bond to spectators, and not if one of its ligands is their like. Any other bond to one counts as another species, and so as another step. Whether such a layer would form, or last at a process's temperature, isn't tested here.", "the_layer_alone_in_rev-vdW-DF2": {"copies_by_their_bonds": {"F to 3 Mo": 8, "F to 2 Mo": 4}}, "known_errors": ["Against 9 binding energies of H, O and small molecules on Ru, Rh and Ir, derived from measurements, the mean absolute error was 0.33 eV (29% of the mean size) in rev-vdW-DF2, 0.49 (43%) in r²SCAN+rVV10, 0.33 (29%) in optB88-vdW and 0.29 (25%) in RPBE. In rev-vdW-DF2, all of them were too strong. RPBE's error is mostly that of NH₃ and two alkanes, which it binds too weakly or not at all. In rev-vdW-DF2, 7 differences between them of over 0.2 eV (0.61 on average) were 25% off, and 100% had the right sign. So rev-vdW-DF2 missed our pass mark (0.2 eV and 25%, with differences under 50% off and 85% right in sign). Trends between faces are barely tested. No measured case had a halogen, a precursor or a large ligand, or was on Mo or a compound.", "That check is of clean faces. Among spectators only two values were checked, water's binding among O on Ru and CO's barrier to burning among O on Rh (with 0.44 of a layer, against the measured 0.5), and the mean absolute error was 0.18 eV (20% of the mean size) in rev-vdW-DF2, 0.33 (37%) in r²SCAN+rVV10, 0.18 (21%) in optB88-vdW and 0.27 (30%) in RPBE. These are too few for a pass.", "A lower arrangement may exist. A fragment that is no step's reactant has seldom had such a start.", "Of 161 random states and tops on covered faces, a search twice as long from another seed found one lower by over 0.1 eV for 29 (18%), by 1.12 eV at most, and only a higher one for 25. It found one for 1 of the 2 that had none.", "In 14 random cases with no spin in the narrower cells, VASP's r²SCAN+rVV10 gave the saddles' heights over their two ends within 0.008 eV of this program's on average (1.0% of their mean size), and 0.04 eV at worst."], "search": "The learned potential PET-MAD relaxed 72 starts, and then 32 changes to the lowest. Another learned potential relaxed the lowest again. DFT relaxed 5 of the proposed structures.", "reaction": "2 CH4(g) + H2O(g) → CH3CHOH* + 2.5 H2(g)", "its_energy_eV": {"covered": {"rev-vdW-DF2": 1.21, "r²SCAN+rVV10": 1.21, "optB88-vdW": 1.16, "RPBE": 2.49, "range": "1.33 eV, 88% of their mean size (0.05 eV without RPBE)", "signs": "agree"}, "clean": {"rev-vdW-DF2": 0.98, "r²SCAN+rVV10": 1.03, "optB88-vdW": 0.97, "RPBE": 2.14}}, "rise_from_the_clean_face_eV": {"rev-vdW-DF2": 0.23, "r²SCAN+rVV10": 0.18, "optB88-vdW": 0.19, "RPBE": 0.35, "range": "0.17 eV, 72% of their mean size (0.05 eV without RPBE)", "signs": "agree"}, "in_rev-vdW-DF2": {"bonded": "C to 2 Mo; H to 1 Mo; O to 1 Mo", "bonded_on_the_clean_face": "C to 2 Mo; H to 1 Mo; O to 1 Mo", "bonds_to_the_slab_Å": {"C5–Mo(s)": [2.25, 2.45], "H6–Mo(s)": [2.17], "O7–Mo(s)": [2.24]}, "own_bonds_Å": {"C1–H2": 1.1, "C1–H3": 1.1, "C1–H4": 1.1, "C1–C5": 1.52, "C5–H6": 1.13, "C5–O7": 1.49, "O7–H8": 0.98}, "bader_charge_e": -0.3, "bader_charges_e": {"C1": 0.01, "H2": 0.02, "H3": 0.03, "H4": 0.05, "C5": 0.03, "H6": 0.0, "O7": -1.03, "H8": 0.59}, "work_function_eV": {"the_layer_alone": 5.59, "with_it": 5.01}, "wavenumbers_cm-1": "134 143 184 205 246 296 372 457 597 761 941 988 1009 1145 1210 1281 1356 1422 1440 2691 2920 2990 3024 3550", "to_the_nearest_spectators_Å": ["H8–F(l) 2.15", "H6–F(l) 2.37", "H8–F(l) 2.57"], "structure_Å": "C1 0.00 0.00 3.08; H2 -0.51 0.14 4.05; H3 0.40 -1.02 3.04; H4 0.85 0.70 3.03; C5 -0.96 0.29 1.93; H6 -1.30 1.35 2.07; O7 -2.24 -0.45 2.11; H8 -2.07 -1.32 2.52; Mo(s) -0.25 -0.66 0.01; Mo(s) -1.12 1.71 -0.06; Mo(s) -3.07 -0.56 0.03; F(l) -0.64 -2.48 1.40; F(l) -0.91 3.58 1.37; F(l) -3.22 -3.47 1.69"}, "run_times": ["a search for a fragment's layers with the learned potential PET-MAD (90 atoms): 5,253 s on 16 vCPUs (AMD EPYC).", "anneals by molecular dynamics, and relaxations with a learned potential, and not DFT (76 atoms): 202 s on one shared H100.", "relaxations with a learned potential, and not DFT, 2 runs (76 to 84 atoms): 2 s each on one shared H100.", "rev-vdW-DF2 relaxation of a slab in our DFT code, 10 runs (76 to 84 atoms): 44 to 1,661 s each on 16 vCPUs (AMD EPYC, Intel Xeon).", "rev-vdW-DF2 single point on a slab in our DFT code, with a search for lower electronic states, 4 runs (76 to 84 atoms): 30 to 546 s each on 16 vCPUs (AMD EPYC).", "a search for a fragment's poses with the learned potential PET-MAD (72 atoms): 450 s on 16 vCPUs (AMD EPYC).", "a search for a fragment's poses among spectators with the learned potential PET-MAD (84 atoms): 416 s on 16 vCPUs (AMD EPYC).", "r²SCAN+rVV10 single point on a slab in our DFT code, with a search for lower electronic states, 2 runs (76 to 84 atoms): 131 to 320 s each on 16 vCPUs (AMD EPYC, Intel Xeon).", "optB88-vdW single point on a slab in our DFT code, with a search for lower electronic states, 2 runs (76 to 84 atoms): 52 to 59 s each on 16 vCPUs (AMD EPYC).", "RPBE single point on a slab in our DFT code, with a search for lower electronic states, 2 runs (76 to 84 atoms): 64 to 112 s each on 16 vCPUs (AMD EPYC, Intel Xeon).", "rev-vdW-DF2 force constants of an adsorbate by finite differences in our DFT code, 2 runs (84 atoms): 435 to 443 s each on 16 vCPUs (AMD EPYC)."]}